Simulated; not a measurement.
{"series": "the step the O vacancy + H₂ → 2 H on its cations, at the O vacancy of amorphous SiO₂ in a stack of amorphous SiO₂ on amorphous InGaZnO₄ (model 2), by its depth at interface 2, amorphous InGaZnO₄ over amorphous SiO₂", "what_changes": "its depth, and with it the local bonds and strain, which differ from site to site", "about": "These values are gathered from the members' own records, and the series may have further members that aren't given here. A pair of members is compared in the methods that have both. The methods disagree on it if two put it in opposite orders, each by more than any stated margin, and it's otherwise too close to tell if one is within that margin. Signs are counted likewise. A percentage is null where the mean size is within the margin. Agreement between methods doesn't show that they're right.", "quantities": [{"quantity": "the barrier from the start, in eV", "methods_and_checks": ["Plane-wave PAW DFT, with waves that fade out about a cutoff of 510 eV and end at 561, the one k-point (¼, ¼, ¼) and 0.01 eV of Gaussian smearing. A learned potential proposed each route, and r²SCAN and HSE06 each relaxed its ends and its elastic band, unless a member's note says otherwise. The other hybrids are single points on HSE06's path, and the other functionals on r²SCAN's. Each member has its own lowest route, so the partner atoms can differ, as well as what the series changes. A route has a start and an end. Each is this route's own local minimum, with the reactants or the products side by side, and their lowest form can lie well under it. A site alone was relaxed once from the clean stack's structure, with no search for lower forms. Against 10 measured activation energies of H₂'s reaction with dangling bonds and of the H's loss, with zero-point terms, HSE06 was 0.35 eV off on average (16% of their size). That missed our marks, but beat predicting no change between like cases. The others' mean misses were: HISS 0.36 eV (17%), r²SCAN 0.39 eV (18%). At the Si and Ge of a channel, its barriers counted from H₂ in the gas were on average 0.33 eV too low (21%), and its energies to free an H atom 0.48 eV too high (18%). Some of the measured barriers count from H₂ dissolved in the oxide, which could move that first error by 0.1 eV (6%) either way. Those are all in Si, SiGe, SiC or SiO₂, and no other material's, passivant's or step's energy was checked."], "members": [{"member": "at a depth of -0.5 Å (O101, which was bonded to two In and one Si)", "note": "The two paths differ in whether Zn53–O139, Zn45–O63 and Zn47–O70 change, so some of the functionals' spread may come from that.", "HSE06": 1.22, "HISS": 1.27, "r²SCAN": 1.16, "r²SCAN+rVV10": 1.18, "RPBE": 1.29}, {"member": "at a depth of 0.5 Å (O176, which was bonded to two Zn and one Si)", "HSE06": 0.57, "HISS": 0.6, "r²SCAN": 0.51, "r²SCAN+rVV10": 0.52, "RPBE": 0.6}, {"member": "at a depth of 1.8 Å (O100, which was bonded to one In and one Si)", "note": "In HSE06 an atom over 5 Å away moves by over 0.4 Å between the ends, so the energies may include a change in the stack itself.", "HSE06": 1.81, "HISS": 1.85, "r²SCAN": 1.7, "r²SCAN+rVV10": 1.68, "RPBE": 1.96}], "agreement": {"margin": 0.05, "all methods": {"on_each_member's_sign": {"agree": 3, "disagree": 0}, "on_each_pair's_order": {"agree": 3, "disagree": 0}}, "HISS against HSE06": {"on_each_member's_sign": {"agree": 3, "disagree": 0}, "on_each_pair's_order": {"agree": 3, "disagree": 0}, "mean_difference": 0.04, "mean_absolute_difference_as_percent_of_the_mean_size": 3.3, "mean_absolute_difference_in_changes_between_members_as_percent_of_their_mean_size": 1.6}, "r²SCAN against HSE06": {"on_each_member's_sign": {"agree": 3, "disagree": 0}, "on_each_pair's_order": {"agree": 3, "disagree": 0}, "mean_difference": -0.0767, "mean_absolute_difference_as_percent_of_the_mean_size": 6.4, "mean_absolute_difference_in_changes_between_members_as_percent_of_their_mean_size": 4.0}, "r²SCAN+rVV10 against HSE06": {"on_each_member's_sign": {"agree": 3, "disagree": 0}, "on_each_pair's_order": {"agree": 3, "disagree": 0}, "mean_difference": -0.0733, "mean_absolute_difference_as_percent_of_the_mean_size": 6.1, "mean_absolute_difference_in_changes_between_members_as_percent_of_their_mean_size": 7.3}, "RPBE against HSE06": {"on_each_member's_sign": {"agree": 3, "disagree": 0}, "on_each_pair's_order": {"agree": 3, "disagree": 0}, "mean_difference": 0.0833, "mean_absolute_difference_as_percent_of_the_mean_size": 6.9, "mean_absolute_difference_in_changes_between_members_as_percent_of_their_mean_size": 9.7}}}, {"quantity": "the reverse barrier, in eV", "methods_and_checks": ["Plane-wave PAW DFT, with waves that fade out about a cutoff of 510 eV and end at 561, the one k-point (¼, ¼, ¼) and 0.01 eV of Gaussian smearing. A learned potential proposed each route, and r²SCAN and HSE06 each relaxed its ends and its elastic band, unless a member's note says otherwise. The other hybrids are single points on HSE06's path, and the other functionals on r²SCAN's. Each member has its own lowest route, so the partner atoms can differ, as well as what the series changes. A route has a start and an end. Each is this route's own local minimum, with the reactants or the products side by side, and their lowest form can lie well under it. A site alone was relaxed once from the clean stack's structure, with no search for lower forms. Against 10 measured activation energies of H₂'s reaction with dangling bonds and of the H's loss, with zero-point terms, HSE06 was 0.35 eV off on average (16% of their size). That missed our marks, but beat predicting no change between like cases. The others' mean misses were: HISS 0.36 eV (17%), r²SCAN 0.39 eV (18%). At the Si and Ge of a channel, its barriers counted from H₂ in the gas were on average 0.33 eV too low (21%), and its energies to free an H atom 0.48 eV too high (18%). Some of the measured barriers count from H₂ dissolved in the oxide, which could move that first error by 0.1 eV (6%) either way. Those are all in Si, SiGe, SiC or SiO₂, and no other material's, passivant's or step's energy was checked."], "members": [{"member": "at a depth of -0.5 Å (O101, which was bonded to two In and one Si)", "note": "The two paths differ in whether Zn53–O139, Zn45–O63 and Zn47–O70 change, so some of the functionals' spread may come from that.", "HSE06": 2.15, "HISS": 2.24, "r²SCAN": 2.16, "r²SCAN+rVV10": 2.16, "RPBE": 2.18}, {"member": "at a depth of 0.5 Å (O176, which was bonded to two Zn and one Si)", "HSE06": 1.48, "HISS": 1.74, "r²SCAN": 1.44, "r²SCAN+rVV10": 1.43, "RPBE": 1.14}, {"member": "at a depth of 1.8 Å (O100, which was bonded to one In and one Si)", "note": "In HSE06 an atom over 5 Å away moves by over 0.4 Å between the ends, so the energies may include a change in the stack itself.", "HSE06": 2.01, "HISS": 2.28, "r²SCAN": 1.94, "r²SCAN+rVV10": 1.94, "RPBE": 1.57}], "agreement": {"margin": 0.05, "all methods": {"on_each_member's_sign": {"agree": 3, "disagree": 0}, "on_each_pair's_order": {"agree": 2, "disagree": 0, "too_close_to_tell": 1}}, "HISS against HSE06": {"on_each_member's_sign": {"agree": 3, "disagree": 0}, "on_each_pair's_order": {"agree": 2, "disagree": 0, "too_close_to_tell": 1}, "mean_difference": 0.207, "mean_absolute_difference_as_percent_of_the_mean_size": 11.0, "mean_absolute_difference_in_changes_between_members_as_percent_of_their_mean_size": 26.9}, "r²SCAN against HSE06": {"on_each_member's_sign": {"agree": 3, "disagree": 0}, "on_each_pair's_order": {"agree": 3, "disagree": 0}, "mean_difference": -0.0333, "mean_absolute_difference_as_percent_of_the_mean_size": 2.1, "mean_absolute_difference_in_changes_between_members_as_percent_of_their_mean_size": 11.9}, "r²SCAN+rVV10 against HSE06": {"on_each_member's_sign": {"agree": 3, "disagree": 0}, "on_each_pair's_order": {"agree": 3, "disagree": 0}, "mean_difference": -0.0367, "mean_absolute_difference_as_percent_of_the_mean_size": 2.3, "mean_absolute_difference_in_changes_between_members_as_percent_of_their_mean_size": 11.9}, "RPBE against HSE06": {"on_each_member's_sign": {"agree": 3, "disagree": 0}, "on_each_pair's_order": {"agree": 3, "disagree": 0}, "mean_difference": -0.25, "mean_absolute_difference_as_percent_of_the_mean_size": 14.4, "mean_absolute_difference_in_changes_between_members_as_percent_of_their_mean_size": 70.1}}}, {"quantity": "the reaction energy, in eV", "methods_and_checks": ["Plane-wave PAW DFT, with waves that fade out about a cutoff of 510 eV and end at 561, the one k-point (¼, ¼, ¼) and 0.01 eV of Gaussian smearing. A learned potential proposed each route, and r²SCAN and HSE06 each relaxed its ends and its elastic band, unless a member's note says otherwise. The other hybrids are single points on HSE06's path, and the other functionals on r²SCAN's. Each member has its own lowest route, so the partner atoms can differ, as well as what the series changes. A route has a start and an end. Each is this route's own local minimum, with the reactants or the products side by side, and their lowest form can lie well under it. A site alone was relaxed once from the clean stack's structure, with no search for lower forms. Against 10 measured activation energies of H₂'s reaction with dangling bonds and of the H's loss, with zero-point terms, HSE06 was 0.35 eV off on average (16% of their size). That missed our marks, but beat predicting no change between like cases. The others' mean misses were: HISS 0.36 eV (17%), r²SCAN 0.39 eV (18%). At the Si and Ge of a channel, its barriers counted from H₂ in the gas were on average 0.33 eV too low (21%), and its energies to free an H atom 0.48 eV too high (18%). Some of the measured barriers count from H₂ dissolved in the oxide, which could move that first error by 0.1 eV (6%) either way. Those are all in Si, SiGe, SiC or SiO₂, and no other material's, passivant's or step's energy was checked."], "members": [{"member": "at a depth of -0.5 Å (O101, which was bonded to two In and one Si)", "note": "The two paths differ in whether Zn53–O139, Zn45–O63 and Zn47–O70 change, so some of the functionals' spread may come from that.", "HSE06": -0.93, "HISS": -0.97, "r²SCAN": -1.0, "r²SCAN+rVV10": -0.98, "RPBE": -0.89}, {"member": "at a depth of 0.5 Å (O176, which was bonded to two Zn and one Si)", "HSE06": -0.91, "HISS": -1.14, "r²SCAN": -0.93, "r²SCAN+rVV10": -0.91, "RPBE": -0.53}, {"member": "at a depth of 1.8 Å (O100, which was bonded to one In and one Si)", "note": "In HSE06 an atom over 5 Å away moves by over 0.4 Å between the ends, so the energies may include a change in the stack itself.", "HSE06": -0.2, "HISS": -0.44, "r²SCAN": -0.24, "r²SCAN+rVV10": -0.26, "RPBE": 0.38}], "agreement": {"margin": 0.05, "all methods": {"on_each_member's_sign": {"agree": 2, "disagree": 1}, "on_each_pair's_order": {"agree": 2, "disagree": 1}}, "HISS against HSE06": {"on_each_member's_sign": {"agree": 3, "disagree": 0}, "on_each_pair's_order": {"agree": 2, "disagree": 0, "too_close_to_tell": 1}, "mean_difference": -0.17, "mean_absolute_difference_as_percent_of_the_mean_size": 25.0, "mean_absolute_difference_in_changes_between_members_as_percent_of_their_mean_size": 27.4}, "r²SCAN against HSE06": {"on_each_member's_sign": {"agree": 3, "disagree": 0}, "on_each_pair's_order": {"agree": 2, "disagree": 0, "too_close_to_tell": 1}, "mean_difference": -0.0433, "mean_absolute_difference_as_percent_of_the_mean_size": 6.4, "mean_absolute_difference_in_changes_between_members_as_percent_of_their_mean_size": 6.8}, "r²SCAN+rVV10 against HSE06": {"on_each_member's_sign": {"agree": 3, "disagree": 0}, "on_each_pair's_order": {"agree": 2, "disagree": 0, "too_close_to_tell": 1}, "mean_difference": -0.0367, "mean_absolute_difference_as_percent_of_the_mean_size": 5.4, "mean_absolute_difference_in_changes_between_members_as_percent_of_their_mean_size": 8.2}, "RPBE against HSE06": {"on_each_member's_sign": {"agree": 2, "disagree": 1}, "on_each_pair's_order": {"agree": 2, "disagree": 0, "too_close_to_tell": 1}, "mean_difference": 0.333, "mean_absolute_difference_as_percent_of_the_mean_size": 49.0, "mean_absolute_difference_in_changes_between_members_as_percent_of_their_mean_size": 74.0}}}, {"quantity": "the top's height over the separated reactants, with the site neutral, any molecule in the gas and any carrier at the band edge of amorphous InGaZnO₄, in eV", "methods_and_checks": ["Plane-wave PAW DFT, with waves that fade out about a cutoff of 510 eV and end at 561, the one k-point (¼, ¼, ¼) and 0.01 eV of Gaussian smearing. A learned potential proposed each route, and r²SCAN and HSE06 each relaxed its ends and its elastic band, unless a member's note says otherwise. The other hybrids are single points on HSE06's path, and the other functionals on r²SCAN's. Each member has its own lowest route, so the partner atoms can differ, as well as what the series changes. A route has a start and an end. Each is this route's own local minimum, with the reactants or the products side by side, and their lowest form can lie well under it. A site alone was relaxed once from the clean stack's structure, with no search for lower forms. Against 10 measured activation energies of H₂'s reaction with dangling bonds and of the H's loss, with zero-point terms, HSE06 was 0.35 eV off on average (16% of their size). That missed our marks, but beat predicting no change between like cases. The others' mean misses were: HISS 0.36 eV (17%), r²SCAN 0.39 eV (18%). At the Si and Ge of a channel, its barriers counted from H₂ in the gas were on average 0.33 eV too low (21%), and its energies to free an H atom 0.48 eV too high (18%). Some of the measured barriers count from H₂ dissolved in the oxide, which could move that first error by 0.1 eV (6%) either way. Those are all in Si, SiGe, SiC or SiO₂, and no other material's, passivant's or step's energy was checked."], "members": [{"member": "at a depth of -0.5 Å (O101, which was bonded to two In and one Si)", "note": "The two paths differ in whether Zn53–O139, Zn45–O63 and Zn47–O70 change, so some of the functionals' spread may come from that.", "HSE06": 1.66, "HISS": 1.67, "r²SCAN": 1.51, "r²SCAN+rVV10": 1.41, "RPBE": 2.0}, {"member": "at a depth of 1.8 Å (O100, which was bonded to one In and one Si)", "note": "In HSE06 an atom over 5 Å away moves by over 0.4 Å between the ends, so the energies may include a change in the stack itself.", "HSE06": 1.91, "HISS": 1.91, "r²SCAN": 1.7, "r²SCAN+rVV10": 1.58, "RPBE": 2.18}], "agreement": {"margin": 0.05, "all methods": {"on_each_member's_sign": {"agree": 2, "disagree": 0}, "on_each_pair's_order": {"agree": 1, "disagree": 0}}, "HISS against HSE06": {"on_each_member's_sign": {"agree": 2, "disagree": 0}, "on_each_pair's_order": {"agree": 1, "disagree": 0}, "mean_difference": 0.005, "mean_absolute_difference_as_percent_of_the_mean_size": 0.3, "mean_absolute_difference_in_changes_between_members_as_percent_of_their_mean_size": 4.0}, "r²SCAN against HSE06": {"on_each_member's_sign": {"agree": 2, "disagree": 0}, "on_each_pair's_order": {"agree": 1, "disagree": 0}, "mean_difference": -0.18, "mean_absolute_difference_as_percent_of_the_mean_size": 10.1, "mean_absolute_difference_in_changes_between_members_as_percent_of_their_mean_size": 24.0}, "r²SCAN+rVV10 against HSE06": {"on_each_member's_sign": {"agree": 2, "disagree": 0}, "on_each_pair's_order": {"agree": 1, "disagree": 0}, "mean_difference": -0.29, "mean_absolute_difference_as_percent_of_the_mean_size": 16.2, "mean_absolute_difference_in_changes_between_members_as_percent_of_their_mean_size": 32.0}, "RPBE against HSE06": {"on_each_member's_sign": {"agree": 2, "disagree": 0}, "on_each_pair's_order": {"agree": 1, "disagree": 0}, "mean_difference": 0.305, "mean_absolute_difference_as_percent_of_the_mean_size": 17.1, "mean_absolute_difference_in_changes_between_members_as_percent_of_their_mean_size": 28.0}}}]}